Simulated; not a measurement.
{"step": "Al(CH3)2Cl* + RhF6* → Al(CH3)2ClF* + RhF5*", "face": "RhAl(110)", "about": "Part of a network of reactions for the thermal atomic layer deposition of RhAl on itself. The slab was cut from the crystal at rev-vdW-DF2's lattice (a = 2.990 Å), and is 6.4 Å thick, with its lowest 50% of atoms held and Al and Rh outermost. In rev-vdW-DF2 it had the lowest surface energy of 8 endings of 5 low-index faces that aren't polar, each in its smallest cell, at chemical potentials midway between those of the film's equilibria with its two neighbouring solids. In rev-vdW-DF2's tests of this slab with Cl, CO and an adatom, a finer k-mesh than the energies' moved an energy of adsorption by up to 0.04 eV (2.3%), a wider cell (where the site was the same) by 0.009 eV (0.5%), and more held layers by 0.06 eV (3.7%), where the percentages are of those energies' mean size.", "method": "Plane-wave PAW DFT in our DFT code. rev-vdW-DF2 made the structures and vibrations, from starts that learned potentials proposed, and r²SCAN+rVV10, optB88-vdW and RPBE are single points on those structures. optB88-vdW is close kin to rev-vdW-DF2, so their agreement shows little, and RPBE has no dispersion, so it binds large fragments too weakly. A star marks what is adsorbed. Each fragment is alone in its cell on a clean face, where a film that grows is crowded and rough. Energies are electronic, with no zero-point energy unless they say so. The slab is Al56Rh56, with its lowest 56 atoms held, in a cell of 1.77 nm² by 25 Å, with a dipole correction. Its k-mesh is 2×2 shifted for structures and 2×2 shifted for energies, which are extrapolated from a Gaussian smearing of 0.2 eV. Each energy had a search for lower electronic states. rev-vdW-DF2's also tested for a magnet, and the other methods have spin only where it found one. Wavenumbers are with the slab held still, so by the reduced mass the stretch of a bond to one of its atoms is too low, by up to about half where that atom is much the lighter. Reactants and products are each at their lowest found, and apart, from runs that aren't among those timed here. For a metal complex that any cycle doses, a whole silane, H2, O2, O3 and N2O, that is only among the forms in which it lands from the gas. Atoms count as bonded within 1.22 times the sum of their covalent radii plus 0.1 Å, and hollows of different stacking aren't told apart.", "search": "The learned potential PET-MAD began 36 scans and 80 guesses with the bonds half made, and refined the lowest. DFT tried 1 of the lowest paths, and a lower one may exist. Moves between sites and conformers are taken to be faster than the step. One calculator jumped between all these structures, which is the likely cause of any warning on its trajectory's energy.", "known_errors": ["Against 15 barriers of small molecules on Ru, Rh, Ir and NiAl, derived from measurements (three are those of functionals that match molecular beams, one of them RPBE), the mean absolute error was 0.41 eV (46% of the mean size) in rev-vdW-DF2, 0.50 (55%) in r²SCAN+rVV10, 0.35 (39%) in optB88-vdW and 0.16 (18%) in RPBE. On average rev-vdW-DF2 put the 7 from the gas 0.56 eV (77%) too low, the 5 splittings on the surface 0.29 eV (31%) too low and the 3 recombinations 0.28 eV (22%) too high. In rev-vdW-DF2, 29 differences between them of over 0.2 eV (0.87 on average) were 58% off, and 86% had the right sign. So rev-vdW-DF2 missed our pass mark (0.2 eV and 25%, with differences under 50% off and 85% right in sign). RPBE met it. Trends between faces are barely tested. No measured case had a halogen, a precursor or a large ligand, or was on Mo or a silicide.", "In all 26 whole reactions that were checked against tabulated enthalpies (of metal halides, carbonyls and RuO₄), all four methods put the way from the gaseous precursor to the film too far uphill, by a mean 1.6 to 1.9 eV a molecule (47% to 57% of the mean size). Their spread doesn't show this error, and how it's shared among the steps is unknown.", "A random 162 steps were searched again on PET-MAD alone, about three times as hard and from another seed. In rev-vdW-DF2 its top was over 0.1 eV lower (about 14% of a typical barrier) in 24, and that much higher in 11. Only 10 of the lower ones were converged saddles that lead to the products, and those were at most 0.5 eV lower.", "As a test of the program alone, VASP made r²SCAN+rVV10 single points on the same structures for 1099 steps of smaller fragments without spin. Its barriers differed from our DFT code's by a mean 0.004 eV (0.6% of their mean size), and by at most 0.03."], "outcome": "On the lowest proposed path DFT found no saddle, and its start relaxed straight to the products. The top is no stationary point: DFT relaxed it with its reacting coordinates held where PET-MAD's path was highest, and with springs on any other bond within the adsorbate that was about to part.", "top_above_the_reactants_eV": {"rev-vdW-DF2": -1.29, "r²SCAN+rVV10": -1.43, "optB88-vdW": -1.44, "RPBE": -0.94, "range": "0.50 eV, 39% of their mean size (0.15 eV without RPBE)"}, "reaction_energy_eV": {"rev-vdW-DF2": -3.69, "r²SCAN+rVV10": -3.92, "optB88-vdW": -3.96, "RPBE": -3.7, "range": "0.27 eV, 7% of their mean size (0.27 eV without RPBE)", "signs": "agree"}, "rates": {"about": "By transition-state theory, at kT/h over the highest in free energy of the top and the two sides, with no tunnelling, diffusion or count of equivalent paths. Where two fragments meet, a constant is per site, and is to be multiplied by both coverages. The adsorbate's atoms vibrate harmonically on a rigid slab, with imaginary modes and those under 50 cm⁻¹ raised to that, which understates the entropy of what is loosely bound.", "°C": [200, 300, 400], "forward": "In every method its free energy only falls, so it's at the theory's ceiling of kT/h, about 1e13 per s.", "backward": {"rev-vdW-DF2_zero_point_change_to_the_top_eV": 0.0, "rev-vdW-DF2_prefactor_over_the_top_at_300_°C_per_s": "8.0e+11", "log10_rate_constant_per_s": {"rev-vdW-DF2": [-28.1, -21.1, -16.1], "r²SCAN+rVV10": [-30.5, -23.1, -17.9], "optB88-vdW": [-30.9, -23.4, -18.2], "RPBE": [-28.2, -21.1, -16.2], "range": [2.8, 2.3, 2.1], "range_without_RPBE": [2.8, 2.3, 2.1]}}}, "in_rev-vdW-DF2": {"apart": {"Al(CH3)2Cl*": "Al to 2 Al and 2 Rh; C to 1 Rh; Cl to 1 Al", "RhF6*": "Rh to 1 Al; F to 1 Al (×3)", "Al(CH3)2ClF*": "Cl to 1 Rh; F to 1 Al", "RhF5*": "Rh to 1 Rh; F to 1 Al (×4)"}, "along_the_path": {"top": {"eV_against_the_top_on_the_structures_mesh": 0.0, "parting_Rh11–F17_Å": 2.23, "forming_Al1–F17_Å": 3.28, "bonded": "Al to 1 Al and 2 Rh; C to 1 Al; Cl to 1 Rh; Rh to 1 Rh; F to 1 Al (×4)"}, "after": {"eV_against_the_top_on_the_structures_mesh": -3.5, "parting_Rh11–F17_Å": 3.58, "forming_Al1–F17_Å": 1.83, "bonded": "Al to 1 Al and 2 Rh; C to 1 Al and 2 Rh; Cl to 1 Rh; Rh to 2 Al and 2 Rh; F to 1 Al (×5); F to 1 Rh"}}, "at_the_top": {"bonds_to_the_slab_Å": {"Al1–Rh(s)": [2.55, 3.11], "Al1–Al(s)": [2.65], "C2–Al(s)": [2.29], "Cl10–Rh(s)": [2.5], "Rh11–Rh(s)": [2.81], "F12–Al(s)": [1.76], "F13–Al(s)": [1.76], "F15–Al(s)": [1.76], "F17–Al(s)": [1.79]}, "own_bonds_Å": {"Al1–C2": 2.12, "Al1–C6": 1.96, "Al1–Cl10": 2.3, "Rh11–F12": 2.27, "Rh11–F13": 2.27, "Rh11–F14": 1.89, "Rh11–F15": 2.27, "Rh11–F16": 1.89, "Rh11–F17": 2.23}, "bader_charge_e": -2.85, "bader_charges_e": {"Al1": 2.16, "C2": -0.88, "C6": -0.71, "Cl10": -0.67, "Rh11": 1.38, "F12": -0.82, "F13": -0.83, "F14": -0.51, "F15": -0.82, "F16": -0.51, "F17": -0.82}, "work_function_eV": {"clean": 5.02, "with_it": 5.96}, "d_band_centre_of_the_bonded_atoms_when_clean_eV": -1.62, "moment_of_the_cell_μB": 0.78, "largest_move_of_a_slab_atom_Å": 0.32, "wavenumbers_cm-1": "131i 19 53 60 64 71 81 91 99 109 116 122 124 138 147 157 163 181 183 190 191 207 210 245 262 270 314 372 420 435 493 500 502 553 585 613 640 653 682 1166 1198 1349 1359 1383 1405 2857 2897 2929 2960 3003 3033", "structure_Å": "Al1 0.00 0.00 2.18; C2 -0.82 1.94 2.38; H3 -0.49 1.78 3.42; H4 -1.92 2.00 2.42; H5 -0.44 2.96 2.18; C6 -0.61 -1.13 3.65; H7 -0.25 -0.72 4.60; H8 -0.26 -2.17 3.55; H9 -1.72 -1.15 3.67; Cl10 2.16 0.75 2.43; Rh11 2.05 -4.58 2.51; F12 1.98 -6.81 2.05; F13 -0.01 -4.22 1.62; F14 0.72 -4.63 3.85; F15 4.11 -4.59 1.56; F16 3.38 -4.83 3.82; F17 2.21 -2.41 2.03; Al(s) -0.50 1.62 0.13; Rh(s) -0.40 -0.97 -0.15; Rh(s) 2.03 0.72 -0.07; Rh(s) 2.00 -4.50 -0.30; Al(s) 2.01 -7.06 0.30; Al(s) -0.46 -3.52 0.07; Al(s) 4.49 -5.38 0.03; Al(s) 2.00 -1.93 0.32"}}, "notes": ["RhF6* is taken as it lands from the gas, with no full bond from its Rh to the slab. A form with one may be much lower, and may be the one in which it lands on another face.", "Whatever has over nine atoms other than H is in a wider cell than the rest. Each energy is taken against its own cell's clean slab.", "Past the top further bonds part, to give Al(CH3)ClF* + RhF4* + CH3* + F*, so the path doesn't end at the equation's products, and any backward rate follows only from detailed balance.", "In rev-vdW-DF2, r²SCAN+rVV10, optB88-vdW, RPBE the top lies below the reactants or the products, so the barrier is only the rise to the higher of those."], "run_times": ["a search for a fragment's poses with the learned potential PET-MAD (122 atoms): 1,504 s on 16 vCPUs (Intel Xeon).", "a search for a step's saddles with the learned potential PET-MAD (129 atoms): 3,718 s on 16 vCPUs (AMD EPYC).", "rev-vdW-DF2 search for a saddle and its ends in our DFT code, with the learned potential PET-MAD choosing the steps (129 atoms): 6,203 s on 16 vCPUs (Intel Xeon).", "rev-vdW-DF2 relaxation of a slab in our DFT code (112 atoms): 67 s on 16 vCPUs (AMD EPYC).", "rev-vdW-DF2 single point on a slab in our DFT code, with a search for lower electronic states, 3 runs (112 to 129 atoms): 44 to 496 s each on 16 vCPUs (AMD EPYC).", "r²SCAN+rVV10 single point on a slab in our DFT code, with a search for lower electronic states, 2 runs (112 to 129 atoms): 207 to 1,399 s each on 16 vCPUs (AMD EPYC, Intel Xeon).", "optB88-vdW single point on a slab in our DFT code, with a search for lower electronic states, 2 runs (112 to 129 atoms): 58 to 241 s each on 16 vCPUs (AMD EPYC).", "RPBE single point on a slab in our DFT code, with a search for lower electronic states, 2 runs (112 to 129 atoms): 45 to 247 s each on 16 vCPUs (AMD EPYC).", "rev-vdW-DF2 force constants of an adsorbate by finite differences in our DFT code, 3 runs (129 atoms): 1,225 to 2,412 s each on 16 vCPUs (AMD EPYC)."]}